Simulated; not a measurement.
{"material": "amorphous As₁₆Se₈₄", "nominal_atomic_percent": {"As": 16.0, "Se": 84.0}, "how_its_cells_were_made": "A learned potential (a NEP) cooled 6 melts of about 100 atoms (starting temperature 1200 K) at 0.7 K/ps, under 0.3 GPa, and another, PET-MAD, annealed them. VASP, in r²SCAN+rVV10 without spin, then relaxed each glass's atoms and volume at 0 K. The melts were cooled under a load, which was chosen to bring six trial glasses near their measured densities. So fast a quench leaves more disorder than a real glass has, and the composition may really crystallise or unmix.", "cell": "Number 5 of 6. One cell's values scatter about the glass's.", "atoms_in_the_cell": {"As": 16, "Se": 84}, "structure": {"method": "A learned potential's quench, last relaxed in r²SCAN+rVV10 by our DFT code.", "cubic_cell_side_angstrom": 14.402, "positions_angstrom": {"As": [[5.34, 1.94, 0.64], [10.54, 10.21, 7.16], [10.32, 14.15, 6.88], [6.32, 5.66, 10.67], [6.09, 7.73, 4.48], [14.25, 7.16, 8.36], [8.89, 1.28, 10.47], [5.73, 12.88, 8.71], [13.42, 6.76, 4.7], [1.75, 0.38, 2.38], [3.33, 6.56, 8.98], [2.4, 10.12, 8.46], [4.22, 5.13, 13.45], [1.75, 1.66, 0.22], [5.62, 4.21, 4.49], [11.8, 12.74, 1.13]], "Se": [[4.33, 6.17, 5.13], [7.13, 0.15, 7.59], [12.2, 3.38, 4.75], [7.49, 8.51, 1.34], [2.02, 11.42, 1.05], [3.37, 0.62, 10.68], [12.92, 5.43, 9.39], [11.45, 5.49, 5.4], [12.97, 2.4, 6.85], [5.98, 13.17, 12.46], [3.61, 8.36, 7.37], [8.38, 13.96, 3.67], [10.31, 2.3, 8.77], [5.77, 11.43, 13.89], [13.26, 3.92, 13.26], [9.39, 3.34, 11.61], [9.03, 3.67, 7.36], [4.06, 2.89, 10.43], [13.99, 12.25, 3.95], [5.02, 9.9, 4.62], [3.6, 9.72, 1.47], [12.17, 8.79, 4.13], [2.52, 6.79, 13.93], [14.02, 2.99, 1.86], [8.42, 4.95, 2.35], [0.33, 11.53, 10.88], [10.71, 1.84, 1.88], [3.91, 0.94, 3.27], [7.91, 5.01, 4.7], [0.31, 14.4, 13.59], [12.9, 10.33, 7.4], [9.7, 11.25, 13.14], [5.54, 0.96, 6.05], [7.23, 12.44, 10.59], [5.13, 3.22, 6.63], [3.01, 11.8, 6.79], [10.85, 14.22, 10.74], [3.89, 8.75, 13.73], [10.3, 12.05, 5.62], [3.87, 10.5, 10.38], [9.1, 9.02, 10.26], [3.78, 0.43, 13.99], [10.38, 0.15, 0.31], [5.71, 7.26, 2.14], [12.67, 14.01, 2.95], [12.83, 8.94, 9.31], [10.87, 10.34, 11.39], [1.46, 7.5, 10.14], [13.36, 7.36, 12.18], [1.49, 4.85, 7.39], [12.49, 2.26, 11.63], [6.78, 13.16, 2.05], [7.75, 6.43, 12.48], [13.3, 6.56, 2.3], [2.54, 12.21, 11.38], [2.68, 4.27, 11.75], [8.47, 3.04, 13.77], [0.72, 2.08, 3.76], [2.44, 0.82, 8.41], [0.35, 3.88, 9.12], [0.64, 5.12, 1.69], [0.15, 1.18, 11.54], [10.2, 8.58, 5.35], [8.72, 1.79, 3.25], [6.76, 10.81, 7.88], [6.29, 2.58, 12.89], [10.11, 12.87, 8.95], [7.25, 6.69, 8.7], [4.85, 13.15, 3.34], [9.38, 5.79, 8.38], [10.45, 9.72, 0.47], [11.13, 6.88, 12.65], [14.3, 8.94, 13.66], [7.66, 8.73, 12.06], [12.72, 0.11, 6.65], [13.7, 11.09, 12.92], [9.36, 6.97, 1.87], [10.18, 11.28, 2.19], [0.08, 10.74, 2.25], [11.43, 4.99, 14.14], [4.81, 7.53, 10.77], [6.94, 10.94, 5.55], [3.9, 3.86, 1.11], [1.39, 13.31, 7.68]]}}, "density": {"method": "The volume that VASP's r²SCAN+rVV10 gave after the learned potential's quench.", "known_error": "It was about 4% under the measured density in 32 chalcogenide glasses and films.", "g_per_cm3": 4.35}, "thermal_conductivity": {"method": "Calculated by the harmonic theory of Allen and Feldman, in r²SCAN+rVV10 without spin, by our plane-wave PAW DFT code. That relaxed the cell's atoms again at its volume, to 0.003 eV/Å, and found its force constants by perturbation theory, at 300 eV and Γ. They were interpolated to 4×4×4 wavevectors. The long-ranged forces of the Born charges are left out in this cell, where the filled and empty levels at that k-point, which may be a defect's, lie within 0.5 eV, and the levels there are smeared by 0.05 eV. A mode's diffusivity sums its couplings to the others by the heat flux, and we gave that sum's delta function a Gaussian's standard deviation of 0.35 meV, which is four spacings of the lower half of the modes. The modes have Bose–Einstein statistics, and the structure is frozen at every temperature. Anharmonicity, the long free paths of sound waves, any electrons' heat and a film's interfaces are left out.", "known_error": "It usually reads low, and it failed its check on changes. For about 35 chalcogenide glasses and films at room temperature, it gave a median of about 0.75 of the measured value, and 0.6 to 1.15 for eight in ten. Most bulk selenides read about 0.7, as did Ge₂Sb₂Te₅, the best-measured film, while one laboratory's films and two Te-rich glasses mostly read high. It followed the changes among bulk Ge–Ga–Se glasses, but among like tellurides it did worse than assuming none. Other temperatures are unchecked, and many such glasses soften or crystallise below 600 K.", "at_300_k_w_per_m_k": 0.147, "along_x_y_and_z_at_300_k_w_per_m_k": [0.138, 0.183, 0.121], "by_temperature_w_per_m_k": {"100 K": 0.135, "150 K": 0.142, "200 K": 0.145, "250 K": 0.147, "300 K": 0.147, "400 K": 0.148, "500 K": 0.149, "600 K": 0.149}}, "run_times": ["r²SCAN+rVV10 relaxation, perturbation theory and Allen–Feldman sums in our DFT code (100 atoms): 964 s on 16 vCPUs (AMD EPYC)."]}